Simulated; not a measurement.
{"formula": "FeSiO3", "space_group": "Pbca", "property": "the elastic constants, and the bulk, shear and Young's moduli", "method": {"name": "small strains, starting from the crystal as relaxed in LDA", "program": "our DFT code", "run_in": "LDA", "as_run": ["Our DFT code strained the relaxed crystal, in LDA."], "in_general": "The cell is strained slightly along each independent direction, its atoms are relaxed, and the elastic constants are read from the stresses, in the ground state's own method and magnetic order. The moduli are Hill's means for a dense polycrystal at 0 K. They say how a perfect crystal gives at first, and nothing of when it yields or breaks. Our DFT code, VASP or ABINIT gives the forces and stresses, and our own scripts fit the constants to them. Outside our DFT code they also relax the atoms, and they correct VASP's stress for its cutoff.", "caveats": ["The ground state's runs didn't search the filling of the open d or f shell, so a state of lower energy, perhaps with a gap, may have been missed."]}, "notes": ["Our DFT code strained the relaxed crystal, in LDA."], "values": {"bulk_modulus_in_GPa": null, "shear_modulus_in_GPa": null, "Young's_modulus_in_GPa": null}, "structure": {"cell": {"a": 5.228, "b": 18.696, "c": 8.629}, "sites": [["Fe", "8c", 0.0913, 0.1248, 0.1756], ["Fe", "8c", 0.0969, 0.1224, 0.458], ["Si", "8c", 0.0934, 0.7199, 0.6584], ["Si", "8c", 0.2068, 0.0342, 0.8373], ["O", "8c", 0.1022, 0.6929, 0.1614], ["O", "8c", 0.1143, 0.685, 0.4885], ["O", "8c", 0.0839, 0.5584, 0.7064], ["O", "8c", 0.1619, 0.192, 0.7562], ["O", "8c", 0.2108, 0.5698, 0.9993], ["O", "8c", 0.2059, 0.5533, 0.3368]], "relaxed_in": "LDA", "starting_structure": "a measured one from the Crystallography Open Database"}, "notes_on_the_results": {"notes": ["Stiffness: no result. A strained cell's electrons did not reach self-consistency."]}, "run_times": {"this_calculation": ["Our DFT code, LDA relaxation in a fixed cell for the elastic constants, 3 runs (80 atoms, 162 k-points, spin-polarised): from 53 min (10 steps) to 70 min (11 steps) on 32 vCPUs (AMD EPYC), summing to 2.9 h.", "Our DFT code, LDA relaxation in a fixed cell for the elastic constants, 2 runs (80 atoms, 162 k-points, spin-polarised): 3.7 h (12 steps) and 5.3 h (11 steps) on 16 vCPUs.", "Our DFT code, LDA relaxation in a fixed cell for the elastic constants, with its SCF unconverged, 4 runs (80 atoms, 162 k-points, spin-polarised): from 51 min to 1.9 h (both of those: 6 steps) on 32 vCPUs, summing to 5.4 h.", "Together these used 410 vCPU-hours."]}}